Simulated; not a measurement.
{"formula": "Rb2Cu2GeCl6", "space_group": "C2/m", "property": "band gap", "method": {"name": "HSE06, without phonons or spin–orbit coupling, but for the values that name the coupling", "program": "dft", "known_error": "In our tests on 80 compounds of Cu or Ag, HSE06 missed the measured gap by 0.35 eV on average, and was usually too narrow."}, "notes": ["HSE06's band edges were sought on its k-mesh, at points where the ground state's bands lie at or near their edges, and where its own levels pointed to a narrower gap. So a place that symmetry doesn't fix is usually taken from those bands, and is only rough.", "Coordinates of k are in the reciprocal axes of the conventional cell.", "The remaining notes are on the crystal's structure and ground state.", "r²SCAN binds monovalent Cu in halides too weakly against divalent Cu and the metal, by 0.3 to 0.5 eV for each Cu atom in our tests against measurement. So it makes the real CuCl, CuBr and CuI unstable, and halides with less Cu too stable."], "values": {"band_gap_eV": 2.86, "gap_type": "indirect", "valence_top_at": "near k = (0, 0.42, 0.5)", "conduction_bottom_at": "zone-boundary point k = (0, 0, 0.5)", "least_direct_gap_eV": 3.07, "least_direct_gap_at": "zone-boundary point k = (0, 0, 0.5)", "band_gap_with_spin_orbit_eV": 2.84}, "structure": {"cell": {"a": 12.587, "b": 7.277, "c": 7.361, "beta": 120.84}, "sites": [["Rb", "4i", 0.2328, 0, 0.7129], ["Cu", "4i", 0.446, 0, 0.2969], ["Ge", "2a", 0, 0, 0], ["Cl", "4i", 0.2433, 0, 0.1708], ["Cl", "8j", 0.0416, 0.2449, 0.295]], "relaxed_in": "r²SCAN+rVV10", "starting_structure": "a calculated one from the Alexandria database"}, "ground_state": {"method": "r²SCAN+rVV10", "program": "dft", "energy_above_hull_meV_per_atom": 88, "band_gap_eV": 1.78, "magnetic_order": "none"}, "notes_on_the_results": {"notes": ["The gap with spin–orbit coupling is HSE06's, less the 0.02 eV that the coupling takes from the gap in r²SCAN on this structure."]}, "run_times": {"this_property": ["HSE06 single point with band energies (11 atoms, 36 k-points, bands at 6 k-points): 32 s on 16 vCPUs (Intel Xeon).", "r²SCAN single point, 2 runs (11 atoms): 10 s (36 k-points) and 21 s (5×5×5 k-mesh) on 4 vCPUs (Intel Xeon).", "r²SCAN single point with band energies (11 atoms, 36 k-points, bands at 86 k-points): 16 s on 16 vCPUs (Intel Xeon).", "r²SCAN single point with band energies, 2 runs (11 atoms, 36 k-points): 16 s (bands at 24 k-points) and 17 s (bands at 32 k-points) on 4 vCPUs (Intel Xeon).", "r²SCAN+SOC single point with band energies (11 atoms, 36 k-points, with a search for the band edges over many further k-points): 20 s on 16 vCPUs (Intel Xeon).", "Together these used 22 vCPU-minutes.", "Of these, the runs added for a study of the band edges with spin–orbit coupling (methods run: r²SCAN, r²SCAN+SOC) used 14 vCPU-minutes.", "A calculation may also rest on runs that weren't added for it."]}}